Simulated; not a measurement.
{"formula": "AgSeF5", "space_group": "Cc", "property": "phonon spectrum", "method": {"name": "harmonic phonons by finite displacements in r²SCAN", "program": "Our DFT code for the forces and phonopy 4.13 for the interpolation, with our own scripts for the force constants and sums", "known_error": "In our tests of r²SCAN, 11 of 136 crystals with a measured structure had an imaginary mode, and in 7 crystals whose lowest mode was at 20i to 73i cm⁻¹, VASP's lay within 9 cm⁻¹ of it."}, "notes": ["The LO–TO splitting is from Born charges and ε∞ found by perturbation theory in our DFT code with r²SCAN.", "The optical frequencies at Γ are without the shift of the longitudinal modes.", "The zone's boundary is listed only where a wave doubles the cell.", "A negative frequency is an imaginary one.", "Wavevectors q are in the reciprocal axes of the conventional cell.", "The remaining notes are on the crystal's structure and ground state.", "r²SCAN puts Cu's and Ag's filled d levels too high, so such a compound's gap is typically 1 to 2 eV too narrow, and can close."], "caution": "Some of these results are doubtful; see the notes after them.", "values": {"has_imaginary_modes": true, "most_imaginary_frequency_cm-1": -14, "most_imaginary_at": "q = (0, 2/3, 0)", "highest_frequency_cm-1": 686, "optical_frequencies_at_gamma_cm-1": [14, 38, 46, 51, 67, 73, 77, 78, 96, 100, 103, 115, 134, 141, 148, 170, 170, 216, 229, 232, 241, 269, 273, 308, 313, 369, 370, 384, 390, 390, 397, 423, 439, 444, 481, 498, 507, 663, 685], "highest_longitudinal_frequency_at_gamma_cm-1": 686, "frequencies_at_zone_boundary_cm-1": {"q = (1, 0, 1/2)": [-9, -9, 34, 34, 58, 58, 64, 64, 71, 71, 90, 90, 103, 103, 115, 115, 132, 132, 161, 161, 228, 228, 240, 240, 276, 276, 324, 324, 364, 364, 392, 392, 415, 415, 449, 449, 462, 462, 514, 514, 674, 674], "q = (1, 0, 0)": [-9, 12, 31, 36, 40, 59, 63, 66, 70, 80, 87, 91, 92, 109, 117, 120, 128, 138, 160, 162, 225, 229, 235, 246, 273, 280, 318, 330, 364, 365, 389, 394, 413, 413, 433, 458, 464, 475, 512, 514, 666, 681], "q = (1/2, 1/2, 1/2)": [4, 21, 37, 41, 42, 47, 60, 69, 75, 79, 84, 89, 101, 106, 114, 125, 138, 152, 174, 188, 218, 227, 232, 239, 269, 275, 314, 318, 366, 373, 391, 393, 405, 424, 435, 441, 472, 502, 511, 531, 673, 676], "q = (1/2, 1/2, 0)": [6, 18, 26, 39, 45, 52, 58, 70, 75, 77, 82, 93, 101, 107, 112, 128, 134, 157, 175, 187, 216, 228, 235, 237, 270, 278, 311, 320, 366, 373, 389, 392, 406, 422, 436, 437, 465, 495, 508, 555, 666, 681], "q = (0, 0, 1/2)": [16, 16, 27, 27, 40, 40, 58, 58, 79, 79, 86, 86, 99, 99, 133, 133, 143, 143, 170, 170, 222, 222, 237, 237, 271, 271, 314, 314, 370, 370, 389, 389, 400, 400, 441, 441, 489, 489, 503, 503, 682, 682]}, "dispersion_cm-1": {"(ζ, 0, 0)": {"ζ = 0": [0, 0, 0, 14, 39, 46, 51, 67, 74, 77, 78, 96, 100, 114, 120, 134, 141, 148, 170, 170, 216, 229, 232, 241, 269, 273, 311, 313, 369, 370, 388, 390, 397, 403, 439, 444, 481, 498, 506, 539, 669, 685], "ζ = 1/6*": [-12, 9, 18, 18, 41, 46, 49, 68, 74, 77, 78, 96, 102, 105, 126, 134, 141, 145, 170, 170, 218, 227, 232, 241, 271, 273, 312, 315, 368, 370, 388, 390, 397, 403, 439, 442, 477, 502, 507, 538, 669, 684], "ζ = 1/2*": [-6, 12, 29, 34, 43, 45, 58, 69, 71, 77, 79, 90, 97, 111, 123, 124, 132, 143, 165, 168, 223, 223, 238, 240, 272, 278, 315, 328, 365, 367, 390, 391, 398, 405, 432, 439, 468, 508, 509, 524, 668, 682], "ζ = 1": [-9, 12, 31, 36, 40, 59, 63, 66, 70, 80, 87, 91, 92, 109, 117, 120, 128, 138, 160, 162, 225, 229, 235, 246, 273, 280, 318, 330, 364, 365, 389, 394, 413, 413, 433, 458, 464, 475, 512, 514, 666, 681]}, "(0, ζ, 0)": {"ζ = 0": [0, 0, 0, 30, 38, 46, 52, 73, 73, 77, 83, 97, 103, 109, 115, 134, 142, 149, 170, 173, 216, 229, 232, 241, 269, 273, 308, 313, 370, 370, 384, 389, 396, 423, 439, 440, 472, 494, 507, 566, 663, 685], "ζ = 1/2*": [-15, 21, 22, 31, 48, 58, 66, 69, 72, 77, 84, 92, 94, 105, 113, 126, 134, 156, 181, 187, 221, 228, 228, 236, 272, 274, 311, 320, 367, 370, 389, 392, 407, 421, 446, 457, 462, 493, 507, 546, 664, 680], "ζ = 2/3": [-14, 18, 25, 36, 53, 56, 59, 71, 72, 77, 88, 89, 90, 110, 113, 122, 131, 151, 174, 177, 223, 230, 231, 239, 272, 277, 314, 326, 366, 368, 390, 395, 412, 422, 441, 455, 464, 491, 511, 525, 665, 680], "ζ = 1": [-9, 12, 31, 36, 40, 59, 63, 66, 70, 80, 87, 91, 92, 109, 117, 120, 128, 138, 160, 162, 225, 229, 235, 246, 273, 280, 318, 330, 364, 365, 389, 394, 413, 413, 433, 458, 464, 475, 512, 514, 666, 681]}, "(0, 0, ζ)": {"ζ = 0": [0, 0, 0, 14, 40, 46, 51, 67, 77, 77, 78, 96, 100, 109, 117, 139, 141, 148, 170, 170, 216, 229, 232, 241, 270, 273, 313, 315, 369, 370, 387, 390, 397, 402, 438, 444, 481, 496, 498, 508, 680, 685], "ζ = 1/4*": [9, 13, 18, 28, 37, 45, 47, 66, 75, 80, 84, 90, 100, 103, 123, 140, 140, 145, 170, 170, 217, 227, 234, 240, 270, 273, 313, 315, 369, 370, 388, 390, 398, 401, 439, 443, 484, 494, 500, 507, 680, 684], "ζ = 1/2": [16, 16, 27, 27, 40, 40, 58, 58, 79, 79, 86, 86, 99, 99, 133, 133, 143, 143, 170, 170, 222, 222, 237, 237, 271, 271, 314, 314, 370, 370, 389, 389, 400, 400, 441, 441, 489, 489, 503, 503, 682, 682]}}, "density_of_states": {"bin_width_cm-1": 40, "percent_of_modes": [8, 14, 12, 7, 5, 9, 6, 3, 2, 10, 7, 5, 5, 2, 0, 0, 3, 1], "percent_imaginary": 1.7}, "mean_frequency_cm-1": null, "zero_point_energy_meV_per_atom": null, "vibrational_entropy_J_per_K_mol_atoms": null, "isochoric_heat_capacity_J_per_K_mol_atoms": null}, "structure": {"cell": {"a": 7.794, "b": 6.174, "c": 8.667, "beta": 104.75}, "sites": [["Ag", "4a", 0, 0.0406, 0], ["Se", "4a", 0.0019, 0.4643, 0.7516], ["F", "4a", 0.1029, 0.4163, 0.5998], ["F", "4a", 0.0905, 0.2582, 0.2556], ["F", "4a", 0.2174, 0.3666, 0.8802], ["F", "4a", 0.3134, -0.05, 0.082], ["F", "4a", 0.4385, 0.3338, 0.222]], "relaxed_in": "r²SCAN", "starting_structure": "a calculated one from the Alexandria database"}, "ground_state": {"method": "r²SCAN", "program": "our DFT code", "energy_above_hull_meV_per_atom": 9, "magnetic_order": "none"}, "notes_on_the_results": {"notes": ["The force constants are from frozen waves at 6 distinct wavevectors, on a superlattice that is at least 9 Å across. One more wave was calculated, where the interpolation was imaginary.", "There are imaginary modes at 3 of the 7 wavevectors that were calculated. The lowest calculated mode is 14i cm⁻¹ at q = (0, 2/3, 0). It has 65% of its kinetic energy on Ag and 31% on F. Ag moves furthest. So the crystal would probably distort at 0 K, unless zero-point motion prevents it. Heat can make such a structure stable, which harmonic phonons can't show.", "The sums over the modes don't count as values, since they need every mode to be real. With every imaginary mode, which is 1.7% of all, taken as a real one of the same size, the sums over the zone give a mean frequency of 247 cm⁻¹, a zero-point energy of 46.0 meV per atom, and at 298 K an entropy of 32.5 and a heat capacity of 21.3 J/(K·mol of atoms). The lowest gap in the spectrum runs from 189 to 216 cm⁻¹.", "The dispersion's lines are in the reciprocal axes of the conventional cell, and run from Γ up to the wave that doubles the primitive cell. A point with * is interpolated, which is least sure for the lowest branches, and can make a real mode imaginary. At ζ = 0 the longitudinal modes have their shift for that direction. On a superlattice under 10 Å across, a low mode with * can be off by half or more, as one was in our test of HfVGe. A mode with * that lies below the lowest calculated one may be the interpolation's own error. Here the interpolation may well make the lowest modes too soft.", "The remaining notes are on the crystal's structure and ground state.", "The crystal's relaxation moved far from the starting structure.", "The crystal lies 9 meV per atom above another structure of this formula, one built by analogy with a form of TlTeF₅, in space group Pnma."]}, "run_times": {"this_property": ["Our DFT code, r²SCAN single point, 44 runs (14 atoms): from 20 s to 33 s (both of those: 64 k-points) on 4 vCPUs, summing to 18 min.", "Our DFT code, r²SCAN single point, 191 runs: from 7 s (28 atoms, 32 k-points) to 22 s (42 atoms, 20 k-points) on 16 vCPUs (AMD EPYC), summing to 44 min.", "Our DFT code, r²SCAN DFPT permittivity and Born charges with their ground state (14 atoms, 48 k-points, further k-points of its own for the field's response): 13 s on 16 vCPUs (AMD EPYC).", "phonopy, phonon spectrum and thermal properties from given force constants (14 atoms): 4 s on 4 vCPUs (AMD EPYC).", "phonopy, phonon density of states from given force constants (14 atoms): 2 s on 4 vCPUs (AMD EPYC).", "phonopy, phonon dispersion from given force constants (14 atoms): 1 s on 4 vCPUs (AMD EPYC).", "Together these used 13 vCPU-hours."]}}